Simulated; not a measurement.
{"formula": "HoAuPb", "space_group": "F-43m", "property": "plasma frequency and Fermi velocity", "method": {"name": "r²SCAN", "program": "Our DFT code and BoltzTraP2 26.3.1", "known_error": "In our tests on 28 metals, its plasma frequencies missed the measured ones by 13% in the median and were mostly too high, most of all in the magnets Fe and FeSn, at 1.7 and 2.6 times the measured."}, "notes": ["BoltzTraP2 interpolated the bands from 3864 irreducible k-points. The sums over the Fermi surface are at 300 K, without spin–orbit coupling. The plasma frequency is Drude's, unscreened. All electrons are taken to have one mean free path λ, which isn't calculated. Correlations that make electrons heavier are left out.", "The remaining notes are on the crystal's structure and ground state.", "Ho is calculated as trivalent, with its 4f electrons held in the core, so their moment and levels are left out. Its PAW file is pslibrary's, regenerated with an added f projector that was set by agreement with VASP.", "The ground state's values with spin–orbit coupling are our DFT code's without it, plus the changes that VASP finds in r²SCAN, since our DFT code can't add it with our PAW files that hold 4f electrons in the core."], "caution": "Some of these results are doubtful; see the notes after them.", "values": {"plasma_frequency_eV": 0.35, "rms_fermi_velocity_1e5_m_per_s": 2.24, "resistivity_times_mean_free_path_1e-16_ohm_m2": null}, "structure": {"cell": {"a": 6.756}, "sites": [["Ho", "4a", 0, 0, 0], ["Au", "4c", 0.25, 0.25, 0.25], ["Pb", "4b", 0.5, 0.5, 0.5]], "relaxed_in": "r²SCAN", "starting_structure": "a measured one from the Crystallography Open Database"}, "ground_state": {"method": "r²SCAN", "program": "our DFT code", "energy_above_hull_meV_per_atom": 0, "magnetic_order_without_4f_moments": "none"}, "notes_on_the_results": {"notes": ["On their own k-mesh, these sums have 0.023 states per eV and atom at the Fermi level.", "The resistivity times λ is 1000 × 10⁻¹⁶ Ω m² in all directions. A product of over 999 isn't given as a value, since it is only rough, and the k-mesh's noise can make it far too low.", "In this method it has few carriers, whose number rests on a slight overlap of the bands, so these figures are only rough.", "The remaining notes are on the crystal's structure and ground state.", "The ground state's bands, in r²SCAN, touch or overlap only slightly, and that functional can close a real gap."]}, "run_times": {"this_property": ["Our DFT code, r²SCAN single point with band energies, 9 runs (3 atoms, 8×8×8 k-mesh): from 9 s (bands at 45 k-points) to 15 s (bands at 320 k-points) on 4 vCPUs (AMD EPYC), summing to 1.9 min.", "Our DFT code, r²SCAN single point with band energies, 3 runs (3 atoms, 8×8×8 k-mesh): from 13 s (bands at 1,440 k-points) to 18 s (bands at 1,932 k-points) on 16 vCPUs (AMD EPYC), summing to 45 s.", "BoltzTraP2, band interpolation and Boltzmann transport, 5 runs (3 atoms, 4 bands): from 5 s (45 irreducible k-points) to 30 s (1,440 irreducible k-points) on 4 vCPUs (AMD EPYC), summing to 57 s.", "BoltzTraP2, band interpolation and Boltzmann transport (3 atoms, 4 bands, 3,864 irreducible k-points): 3.1 min on 32 vCPUs (AMD EPYC).", "Together these used 2.0 vCPU-hours."]}}